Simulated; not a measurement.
{"formula": "Sr2Mg2Zn15", "space_group": "R-3m", "property": "plasma frequency and Fermi velocity", "method": {"name": "r²SCAN", "program": "The DFT code and BoltzTraP2 26.3.1", "known_error": "In our tests on 28 metals, its plasma frequencies missed the measured ones by 13% in the median and were mostly too high, most of all in the magnets Fe and FeSn, at 1.7 and 2.6 times the measured."}, "notes": ["BoltzTraP2 interpolated the bands from 1353 irreducible k-points. The sums over the Fermi surface are at 300 K, without spin–orbit coupling. The plasma frequency is Drude's, unscreened. All electrons are taken to have one mean free path λ, which isn't calculated. Correlations that make electrons heavier are left out."], "structure": {"cell": {"a": 9.194, "c": 13.354}, "sites": [["Sr", "6c", 0, 0, 0.3445], ["Mg", "6c", 0, 0, 0.1041], ["Zn", "9d", 0.5, 0, 0.5], ["Zn", "18f", 0.2907, 0, 0], ["Zn", "18h", 0.164, 0.836, 0.4874]], "relaxed_in": "r²SCAN", "starting_structure": "a calculated one from the Alexandria database"}, "values": {"plasma_frequency_eV": 4.71, "rms_fermi_velocity_1e5_m_per_s": 6.51, "resistivity_times_mean_free_path_1e-16_ohm_m2": 15.6, "lowest_plasma_frequency_eV": 4.46, "highest_plasma_frequency_eV": 4.82, "resistivity_times_mean_free_path_along_best_axis_1e-16_ohm_m2": 15.1, "resistivity_times_mean_free_path_along_worst_axis_1e-16_ohm_m2": 16.7}, "ground_state": {"method": "r²SCAN", "program": "dft", "energy_above_hull_meV_per_atom": 36, "magnetic_order": "none"}, "notes_on_the_results": {"notes": ["The plasma frequency is 4.82 eV in the ab plane and 4.46 along c, with a root mean square of 4.71. On their own k-mesh, these sums have 0.34 states per eV and atom at the Fermi level.", "The resistivity times λ is 15.1 × 10⁻¹⁶ Ω m² in the ab plane and 16.7 along c, with a harmonic mean of 15.6."]}, "run_times": {"this_property": ["r²SCAN single point with band energies, 9 runs (19 atoms, 175 k-points): from 15 s (bands at 35 k-points) to 2.2 min (bands at 1,353 k-points) on 16 vCPUs (AMD EPYC), summing to 8.8 min.", "BoltzTraP2, band interpolation and Boltzmann transport, 5 runs (19 atoms, 6 bands): from 3 s (35 irreducible k-points) to 17 s (1,353 irreducible k-points) on 4 vCPUs (AMD EPYC), summing to 40 s.", "Together these used 2.4 vCPU-hours."]}}